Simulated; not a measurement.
{"material": "amorphous Ge₃₅As₁₅Sn₁₅Te₃₅", "nominal_atomic_percent": {"As": 15.0, "Ge": 35.0, "Sn": 15.0, "Te": 35.0}, "how_its_cells_were_made": "A learned potential (a NEP) cooled 6 melts of about 100 atoms (starting temperature 1200 K) at 0.7 K/ps, under 0.3 GPa, and another, PET-MAD, annealed them. VASP, in r²SCAN+rVV10 without spin, then relaxed each glass's atoms and volume at 0 K. The melts were cooled under a load, which was chosen to bring six trial glasses near their measured densities. So fast a quench leaves more disorder than a real glass has, and the composition may really crystallise or unmix.", "cell": "Number 4 of 6. One cell's values scatter about the glass's.", "atoms_in_the_cell": {"As": 16, "Ge": 36, "Sn": 15, "Te": 36}, "structure": {"method": "A learned potential's quench, last relaxed in r²SCAN+rVV10 by our DFT code.", "cubic_cell_side_angstrom": 14.549, "positions_angstrom": {"As": [[9.91, 13.33, 12.68], [6.43, 9.64, 7.46], [6.02, 3.03, 14.2], [5.8, 8.89, 3.41], [7.38, 12.33, 4.73], [7.62, 1.4, 13.36], [12.27, 9.05, 3.35], [0.95, 8.37, 0.67], [2.38, 3.68, 12.9], [7.85, 6.32, 8.66], [1.45, 3.46, 10.66], [13.43, 0.86, 13.12], [9.47, 11.82, 8.34], [3.49, 9.83, 3.21], [5.43, 6.29, 11.87], [10.91, 12.65, 4.55]], "Ge": [[3.25, 1.35, 6.87], [2.94, 5.59, 3.07], [5.42, 11.46, 5.99], [13.86, 8.04, 6.63], [3.08, 2.05, 9.36], [13.32, 3.19, 14.15], [11.5, 10.38, 9.11], [2.66, 9.55, 13.93], [3.54, 11.13, 1.09], [13.53, 12.24, 14.51], [7.86, 10.27, 9.34], [3.98, 4.75, 7.93], [1.54, 7.74, 7.65], [6.93, 11.02, 2.64], [14.26, 7.88, 4.19], [5.95, 7.83, 1.2], [12.01, 7.24, 8.27], [5.49, 6.18, 9.42], [9.68, 2.71, 13.45], [5.87, 11.98, 0.53], [12.9, 0.26, 8.87], [12.84, 11.17, 4.46], [9.33, 11.29, 5.89], [9.88, 2.12, 4.23], [11.64, 14.15, 6.47], [0.84, 4.96, 1.84], [7.57, 7.67, 6.6], [4.65, 8.38, 8.49], [7.39, 14.53, 0.95], [14.31, 1.4, 10.81], [9.71, 13.36, 0.61], [1.9, 7.91, 2.89], [11.07, 0.93, 12.49], [1.59, 12.67, 14.49], [12.03, 12.17, 12.48], [4.74, 3.91, 12.26]], "Sn": [[13.17, 9.61, 0.92], [7.77, 13.83, 9.48], [2.09, 1.06, 13.8], [1.55, 6.09, 9.82], [2.56, 11.53, 5.36], [9.09, 8.76, 13.96], [5.65, 0.56, 5.54], [10.94, 5.94, 2.39], [8.97, 3.61, 7.89], [0.17, 5.99, 13.91], [12.33, 4.1, 10.81], [5.94, 4.26, 2.18], [14.41, 2.31, 7.32], [1.13, 0.39, 4.19], [6.85, 5.87, 4.68]], "Te": [[2.54, 9.91, 8.72], [2.1, 14.54, 10.79], [12.0, 7.11, 14.45], [13.54, 7.09, 10.56], [3.06, 7.42, 11.86], [1.86, 11.35, 12.23], [1.98, 3.3, 5.56], [8.0, 6.19, 0.94], [3.75, 7.05, 6.3], [9.15, 0.77, 6.53], [9.65, 4.75, 11.86], [6.05, 3.73, 6.52], [10.72, 1.38, 9.94], [1.34, 14.02, 7.01], [13.64, 5.32, 3.84], [3.97, 13.54, 3.64], [0.39, 2.36, 1.57], [11.04, 3.13, 1.16], [5.53, 2.47, 10.23], [0.41, 12.03, 3.21], [3.96, 6.22, 0.63], [4.4, 1.43, 0.96], [9.78, 8.7, 5.61], [12.12, 13.74, 1.58], [5.3, 13.29, 7.94], [8.85, 8.04, 10.35], [7.48, 1.8, 3.01], [13.67, 10.64, 6.91], [12.88, 1.49, 5.0], [9.54, 4.75, 5.16], [9.46, 10.77, 1.63], [6.18, 9.55, 13.76], [6.53, 11.6, 11.06], [12.05, 4.5, 7.93], [11.12, 9.82, 11.89], [13.19, 12.37, 10.1]]}}, "density": {"method": "The volume that VASP's r²SCAN+rVV10 gave after the learned potential's quench.", "known_error": "It was about 4% under the measured density in 32 chalcogenide glasses and films.", "g_per_cm3": 5.49}, "thermal_conductivity": {"method": "Calculated by the harmonic theory of Allen and Feldman, in r²SCAN+rVV10 without spin, by our plane-wave PAW DFT code. That relaxed the cell's atoms again at its volume, to 0.003 eV/Å, and found its force constants by perturbation theory, at 300 eV and Γ. They were interpolated to 4×4×4 wavevectors. The long-ranged forces of the Born charges are left out in this cell, where the filled and empty levels at that k-point, which may be a defect's, lie within 0.5 eV, and the levels there are smeared by 0.05 eV. A mode's diffusivity sums its couplings to the others by the heat flux, and we gave that sum's delta function a Gaussian's standard deviation of 0.34 meV, which is four spacings of the lower half of the modes. The modes have Bose–Einstein statistics, and the structure is frozen at every temperature. Anharmonicity, the long free paths of sound waves, any electrons' heat and a film's interfaces are left out.", "known_error": "It usually reads low, and it failed its check on changes. For about 35 chalcogenide glasses and films at room temperature, it gave a median of about 0.75 of the measured value, and 0.6 to 1.15 for eight in ten. Most bulk selenides read about 0.7, as did Ge₂Sb₂Te₅, the best-measured film, while one laboratory's films and two Te-rich glasses mostly read high. It followed the changes among bulk Ge–Ga–Se glasses, but among like tellurides it did worse than assuming none. Other temperatures are unchecked, and many such glasses soften or crystallise below 600 K.", "at_300_k_w_per_m_k": 0.162, "along_x_y_and_z_at_300_k_w_per_m_k": [0.163, 0.157, 0.167], "by_temperature_w_per_m_k": {"100 K": 0.15, "150 K": 0.157, "200 K": 0.16, "250 K": 0.161, "300 K": 0.162, "400 K": 0.163, "500 K": 0.163, "600 K": 0.164}}, "run_times": ["r²SCAN+rVV10 relaxation, perturbation theory and Allen–Feldman sums in our DFT code (103 atoms): 934 s on 16 vCPUs (AMD EPYC)."]}